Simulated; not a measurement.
{"formula": "YHfCu2", "space_group": "P4/mmm", "property": "orbital make-up of the electronic states", "method": {"name": "r²SCAN, with Löwdin's projections of the states", "program": "our DFT code", "known_error": "In our tests on 61 crystals, our DFT code and VASP agreed within 0.05 eV on a centre and 1 point on a share nine times in ten, but another choice of orbitals often changes a share by 10 to 60% of itself, and typically moves a centre by 0.1 eV, or by 0.3 for an early metal's d and 0.7 for a metal's p."}, "notes": ["Our DFT code projects the states on free atoms' orbitals, made orthogonal by Löwdin's method, and our own script averages over energy, so counts and shares are approximate.", "A shell's centre is the mean energy of the middle 80% of its filled states, over all its element's atoms, and its marks are the means around their 10% and 90% points. Its count includes its share of the bonds, so a formally empty shell has one too.", "Energies are from the Fermi level, and states are counted down to −12 eV, or −17 for Y 4d and Hf 5d. A shell may have gaps between its marks, so its centre is a mean and needn't be a level. Weight in a distant band can pull a mark far out, and the centre too.", "Densities of states are of both spins, and are converged to about 5%, except beside narrow peaks and in dips. Those at the Fermi level are averaged over about 0.1 eV, so beside a steep edge they take in its tail.", "The rest of the states lies in shells that aren't named, such as most elements' outer s, or in no orbital, as between the atoms. Most metals' empty p shells aren't projected on, so their neighbours' counts and shares take in part of that weight.", "The d shell of Y is wide enough to take in part of the neighbours' states, so its weight in the filled states and at the Fermi level can be too high.", "These states are calculated without spin–orbit coupling, which would split Hf 5d."], "values": {"filled_shells": {"Y 4d": {"electrons_per_atom": 2.2, "centre_eV": -2.0, "lower_mark_eV": -4.4, "upper_mark_eV": -0.4}, "Hf 5d": {"electrons_per_atom": 3.2, "centre_eV": -2.5, "lower_mark_eV": -4.8, "upper_mark_eV": -0.4}, "Cu 3d": {"electrons_per_atom": 9.6, "centre_eV": -3.57, "lower_mark_eV": -4.2, "upper_mark_eV": -2.9}}, "states_at_the_fermi_level_per_eV_per_atom": 0.79, "mean_states_per_eV_per_atom_in_ranges_from_the_fermi_level": {"−1.5 to 0 eV": 0.61, "−0.3 to 0 eV": 0.56, "0 to 0.3 eV": 1.34, "0 to 1.5 eV": 0.81}, "shares_at_the_fermi_level_percent": {"Hf 5d": 42, "Y 4d": 28, "Cu 3d": 10, "the rest": 21}, "states_at_the_fermi_level_per_eV_per_atom_of_its_element": {"Y 4d": 0.88, "Hf 5d": 1.31, "Cu 3d": 0.15}}, "structure": {"cell": {"a": 3.337, "c": 6.724}, "sites": [["Y", "1a", 0, 0, 0], ["Hf", "1b", 0, 0, 0.5], ["Cu", "2h", 0.5, 0.5, 0.2939]], "relaxed_in": "r²SCAN", "starting_structure": "a calculated one from the Alexandria database"}, "ground_state": {"method": "r²SCAN", "program": "our DFT code", "energy_above_hull_meV_per_atom": 59, "magnetic_order": "none"}, "notes_on_the_results": {"notes": ["Within 1.5 eV of the Fermi level the density of states, per eV and atom and averaged over about 0.1 eV, is highest (1.54) at +0.15 eV. It stays above half of that from −0.03 to +0.58 eV. Within 1.5 eV of the Fermi level it is lowest (0.16) at +0.85 eV."]}, "run_times": {"this_property": ["Our DFT code, r²SCAN single point with density of states (4 atoms, 726 k-points, 4,000-point k-mesh for the density of states): 24 s on 4 vCPUs (AMD EPYC)."]}}